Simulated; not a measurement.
{"formula": "NaPbFeO4", "space_group": "Pmc2_1", "property": "magnetic ground state among collinear orders", "method": {"name": "r²SCAN+U (U = 2.5 eV on Fe)", "program": "dft", "known_error": "On oxides and halides with a U in our tests, it told rightly whether a magnet has a net moment or is an antiferromagnet in 158 of 184, missed measured ordered moments by 0.3 μB on average, and gave an order to 10 of 11 that really have none. Its competing phases and elements may have used any of our builds. Put on one zero, their energies agreed within 0.13 meV per atom in nine of ten, but about one magnetic run in fifty ended in another state."}, "notes": ["The moments are spins alone, and a site's is that within a sphere whose radius is about 0.4 of its atom's shortest bond.", "A label such as Fe1 counts that element's sites, in the structure's order.", "The values with spin–orbit coupling rest on a further run, with no atom moved and the spins started along c. All the others leave it out.", "In our tests on oxides, the gap in r²SCAN with a U missed measured ones by 0.5 eV on average, and was about as often too wide as too narrow."], "caution": "Some of these results are doubtful; see the notes after them.", "values": {"magnetic_order": "antiferromagnetic", "kind_of_order_is_decided_in_this_method": true, "net_moment_μB_per_formula_unit": 0.0, "site_moments_μB": {"Fe1": [4.01, -4.01], "Fe2": [3.98, -3.98], "O5": [0.07, -0.07], "O6": [0.09, -0.09], "O7": [0.09, -0.09], "O8": [0.06, -0.06]}, "with_spin_orbit": {"sizes_of_spin_moments_μB": {"Fe": 3.99}}, "without_it_on_the_same_k_points": {"sizes_of_spin_moments_μB": {"Fe": 3.99}}, "list_of_orders": [{"order": "the ground state's order (spins opposed in all of the Fe1–Fe1 pairs at 3.17 Å, none of the Fe1–Fe2 pairs at 5.26 Å, none at 5.52 Å and none of the Fe1–Fe1 pairs at 5.67 Å)", "energy_meV_per_magnetic_atom": -17.5}, {"order": "spins opposed in all of the Fe1–Fe1 pairs at 3.17 Å, none of the Fe1–Fe2 pairs at 5.26 Å, half at 5.52 Å and none of the Fe1–Fe1 pairs at 5.67 Å", "energy_meV_per_magnetic_atom": -16.8}, {"order": "spins opposed in all of the Fe1–Fe1 pairs at 3.17 Å, all of the Fe1–Fe2 pairs at 5.26 Å, 1/4 at 5.52 Å and half of the Fe1–Fe1 pairs at 5.67 Å", "energy_meV_per_magnetic_atom": -16.1}, {"order": "parallel spins", "energy_meV_per_magnetic_atom": 0}]}, "structure": {"cell": {"a": 3.179, "b": 11.171, "c": 9.483}, "sites": [["Na", "2a", 0, 0.0957, 0], ["Na", "2b", 0.5, 0.3946, 0.4869], ["Pb", "2a", 0, 0.1417, 0.6772], ["Pb", "2a", 0, 0.3499, 0.161], ["Fe", "2b", 0.5, 0.1387, 0.3258], ["Fe", "2b", 0.5, 0.3678, 0.81], ["O", "2a", 0, 0.0338, 0.2742], ["O", "2a", 0, 0.2559, 0.365], ["O", "2a", 0, 0.3347, 0.6704], ["O", "2a", 0, 0.4065, 0.9431], ["O", "2b", 0.5, 0.0872, 0.5313], ["O", "2b", 0.5, 0.1879, 0.8289], ["O", "2b", 0.5, 0.2176, 0.1296], ["O", "2b", 0.5, 0.4665, 0.2316]], "relaxed_in": "r²SCAN+U (U = 2.5 eV on Fe)", "starting_structure": "a guess, made by putting other elements into another crystal's structure, and relaxing or resizing it with learned potentials"}, "ground_state": {"method": "r²SCAN+U", "program": "dft", "energy_above_hull_meV_per_atom": 27}, "notes_on_the_results": {"notes": ["By their coarse meshes of k-points, the list's energies can be several meV off.", "Spins are opposed in all of the Fe1–Fe1 pairs at 3.18 Å and in all of the Fe2–Fe2 pairs at 3.18 Å. The spins form alternating (100) layers, 3.2 Å apart.", "This is the lowest state found from 21 collinear starts. The list's distances and energies, per Fe, are from rougher runs with fewer k-points, on the structure relaxed from parallel spins. With the two compared states relaxed and with the full k-points, this state lies 18.9 meV per Fe below parallel spins. The list leaves out further states, from −15.4 up."]}}